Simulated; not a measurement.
{"formula": "La3CSb", "space_group": "Cmcm", "property": "orbital make-up of the electronic states", "method": {"name": "r²SCAN+rVV10, with Löwdin's projections of the states", "program": "our DFT code", "known_error": "In our tests on 61 crystals, our DFT code and VASP agreed within 0.05 eV on a centre and 1 point on a share nine times in ten, but another choice of orbitals often changes a share by 10 to 60% of itself, and typically moves a centre by 0.1 eV, or by 0.3 for an early metal's d and 0.7 for a metal's p."}, "notes": ["Our DFT code projects the states on free atoms' orbitals, made orthogonal by Löwdin's method, and our own script averages over energy, so counts and shares are approximate.", "A shell's centre is the mean energy of the middle 80% of its filled states, over all its element's atoms, and its marks are the means around their 10% and 90% points. Its count includes its share of the bonds, so a formally empty shell has one too.", "Energies are from the Fermi level, and states are counted down to −12 eV, or −17 for La 5d, C 2p, Sb 5s and Sb 5p. A shell may have gaps between its marks, so its centre is a mean and needn't be a level. Weight in a distant band can pull a mark far out, and the centre too.", "Densities of states are of both spins, and are converged to about 5%, except beside narrow peaks and in dips. Those at the Fermi level are averaged over about 0.1 eV, so beside a steep edge they take in its tail.", "The rest of the states lies in shells that aren't named, such as most elements' outer s, or in no orbital, as between the atoms. Most metals' empty p shells aren't projected on, so their neighbours' counts and shares take in part of that weight.", "The d shell of La is wide enough to take in part of the neighbours' states, so its weight in the filled states and at the Fermi level can be too high.", "The f shell of La is empty in the free atom, so its count is mixed in from other states, and its weight in the filled states and at the Fermi level depends much on the projection.", "These states are calculated without spin–orbit coupling, which would split Sb 5p.", "The remaining notes are on the crystal's structure and ground state.", "r²SCAN+rVV10 can give a metal moments that are too large, or that the real one lacks, and can choose the wrong order."], "caution": "The crystal's structure or ground state is in some doubt; see the notes after the results.", "structure": {"cell": {"a": 4.132, "b": 12.786, "c": 10.543}, "sites": [["La", "4c", 0, 0.0496, 0.25], ["La", "8f", 0, 0.3703, 0.0432], ["C", "4a", 0, 0, 0], ["Sb", "4c", 0, 0.7536, 0.25]], "relaxed_in": "r²SCAN+rVV10", "starting_structure": "a calculated one from the Alexandria database"}, "values": {"filled_shells": {"La 5d": {"electrons_per_atom": 2.1, "centre_eV": null, "lower_mark_eV": null, "upper_mark_eV": -0.4}, "La 4f": {"electrons_per_atom": 0.2, "centre_eV": -1.5, "lower_mark_eV": -4.7, "upper_mark_eV": -0.4}, "C 2p": {"electrons_per_atom": 3.1, "centre_eV": -1.58, "lower_mark_eV": -2.7, "upper_mark_eV": -0.9}, "Sb 5s": {"electrons_per_atom": 1.5, "centre_eV": -9.21, "lower_mark_eV": -9.5, "upper_mark_eV": -8.6}, "Sb 5p": {"electrons_per_atom": 3.7, "centre_eV": -2.48, "lower_mark_eV": -3.4, "upper_mark_eV": -1.2}}, "states_at_the_fermi_level_per_eV_per_atom": 0.64, "mean_states_per_eV_per_atom_in_ranges_from_the_fermi_level": {"−1.5 to 0 eV": 0.71, "−0.3 to 0 eV": 0.49, "0 to 0.3 eV": 0.81, "0 to 1.5 eV": 0.86}, "shares_at_the_fermi_level_percent": {"La 5d": 81, "La 4f": 5, "C 2p": 5, "Sb 5p": 2, "the rest": 7}, "states_at_the_fermi_level_per_eV_per_atom_of_its_element": {"La 5d": 0.86, "La 4f": 0.057, "C 2p": 0.15, "Sb 5s": 0.006, "Sb 5p": 0.071}}, "ground_state": {"method": "r²SCAN+rVV10", "program": "our DFT code", "energy_above_hull_meV_per_atom": 47, "magnetic_order": "antiferromagnetic"}, "notes_on_the_results": {"notes": ["Part of La 5d lies far down, among the s bands, which pull its lower mark down to −6.9 eV, and can pull its centre too, which comes out at −2.00 eV, so neither is given as a value.", "Within 1.5 eV of the Fermi level the density of states, per eV and atom and averaged over about 0.1 eV, is highest (1.25) at −1.45 eV. It stays above half of that from −2.18 to −0.63 eV, which reaches beyond those 1.5 eV. Within 1.5 eV of the Fermi level it is lowest (0.26) at −0.45 eV.", "The remaining notes are on the crystal's structure and ground state.", "The crystal lies 47 meV per atom above another structure of this formula, one from Alexandria in space group P6_3/mmc.", "Relaxing the crystal in its magnetic order failed or led to another order, so its structure is not its own minimum."]}, "run_times": {"this_property": ["Our DFT code, r²SCAN+rVV10 single point with density of states (20 atoms, 120 k-points, 693-point k-mesh for the density of states, spin-polarised): 6.5 min on 16 vCPUs (Intel Xeon)."]}}